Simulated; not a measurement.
{"formula": "CsAcHgS3", "space_group": "P2_1/m", "property": "Bader charges", "method": {"name": "r²SCAN+rVV10, with Bader's analysis of the density", "program": "our DFT code", "known_error": "In our tests on over 100 crystals, our DFT code's and VASP's mean charges of an element differed by 0.01 e in the median, and by about 0.3 e at most, in perchlorates, where our DFT code's match a calculation with all the electrons."}, "notes": ["Sites are numbered by element in the order of the structure's list, and are given only where an element's atoms differ by 0.05 e or more.", "A Bader charge is not an oxidation state: in a salt it's usually smaller, and in an alloy it also counts how the atoms share the space.", "Our own script averages the atoms' charges, and gives any maximum of the density on a bond between two like atoms of a non-metal or metalloid to those atoms.", "The values leave out spin–orbit coupling.", "The remaining notes are on the crystal's structure and ground state.", "The gap in r²SCAN+rVV10 is typically 20 to 30% too narrow, by our tests."], "values": {"mean_charges_e": {"Cs": 0.82, "Hg": 0.44, "Ac": 2.07, "S": -1.11}, "charges_of_unlike_sites_e": {"S1": -1.08, "S2": -1.39, "S3": -0.86}, "mean_basin_volumes_Å3": {"Cs": 38.2, "Hg": 23.6, "Ac": 25.0, "S": 34.7}}, "structure": {"cell": {"a": 9.429, "b": 4.409, "c": 10.045, "beta": 104.6}, "sites": [["Cs", "2e", 0.2008, 0.25, 0.2393], ["Hg", "2e", 0.0848, 0.25, 0.6195], ["Ac", "2e", 0.6675, 0.25, 0.1479], ["S", "2e", 0.1185, 0.25, 0.8719], ["S", "2e", 0.5407, 0.25, 0.8491], ["S", "2e", 0.8095, 0.25, 0.4675]], "relaxed_in": "r²SCAN+rVV10", "starting_structure": "a calculated one from the Alexandria database"}, "ground_state": {"method": "r²SCAN+rVV10", "program": "our DFT code", "energy_above_hull_meV_per_atom": 73, "magnetic_order": "none"}, "notes_on_the_results": {"notes": ["The basins leave out 6% of the cell, where the density is under 0.001 electrons per bohr³."]}, "run_times": {"this_property": ["Our DFT code, r²SCAN+rVV10 single point with Bader charges (12 atoms, 100 k-points): 29 s on 16 vCPUs (Intel Xeon)."]}}